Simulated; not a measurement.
{"formula": "Ba2IrAgC", "space_group": "P4/mmm", "property": "orbital make-up of the electronic states", "method": {"name": "r²SCAN, with Löwdin's projections of the states", "program": "our DFT code", "known_error": "In our tests on 61 crystals, our DFT code and VASP agreed within 0.05 eV on a centre and 1 point on a share nine times in ten, but another choice of orbitals often changes a share by 10 to 60% of itself, and typically moves a centre by 0.1 eV, or by 0.3 for an early metal's d and 0.7 for a metal's p."}, "notes": ["Our DFT code projects the states on free atoms' orbitals, made orthogonal by Löwdin's method, and our own script averages over energy, so counts and shares are approximate.", "A shell's centre is the mean energy of the middle 80% of its filled states, over all its element's atoms, and its marks are the means around their 10% and 90% points. Its count includes its share of the bonds, so a formally empty shell has one too.", "Energies are from the Fermi level, and states are counted down to −12 eV, or −17 for Ba 5p and C 2p. A shell may have gaps between its marks, so its centre is a mean and needn't be a level. Weight in a distant band can pull a mark far out, and the centre too.", "Densities of states are of both spins, and are converged to about 5%, except beside narrow peaks and in dips. Those at the Fermi level are averaged over about 0.1 eV, so beside a steep edge they take in its tail.", "The rest of the states lies in shells that aren't named, such as most elements' outer s, or in no orbital, as between the atoms. Most metals' empty p shells aren't projected on, so their neighbours' counts and shares take in part of that weight.", "The empty d shell of Ba is projected on for the shares, and not for the counts.", "The d shell of Ba is wide enough to take in part of the neighbours' states, so its weight at the Fermi level can be too high.", "These states are calculated without spin–orbit coupling, which would split Ba 5p and Ir 5d."], "structure": {"cell": {"a": 5.874, "c": 3.864}, "sites": [["Ba", "2e", 0, 0.5, 0.5], ["Ir", "1a", 0, 0, 0], ["Ag", "1c", 0.5, 0.5, 0], ["C", "1b", 0, 0, 0.5]], "relaxed_in": "r²SCAN", "starting_structure": "a calculated one from the Alexandria database"}, "values": {"filled_shells": {"Ba 5p": {"electrons_per_atom": 6.0, "centre_eV": -13.77, "lower_mark_eV": -14.2, "upper_mark_eV": -13.1}, "Ir 5d": {"electrons_per_atom": 8.0, "centre_eV": -2.43, "lower_mark_eV": -5.1, "upper_mark_eV": -1.3}, "Ag 4d": {"electrons_per_atom": 9.9, "centre_eV": -4.86, "lower_mark_eV": -5.0, "upper_mark_eV": -4.7}, "C 2p": {"electrons_per_atom": 3.6, "centre_eV": -3.0, "lower_mark_eV": -6.1, "upper_mark_eV": -0.7}}, "states_at_the_fermi_level_per_eV_per_atom": 0.49, "mean_states_per_eV_per_atom_in_ranges_from_the_fermi_level": {"−1.5 to 0 eV": 0.42, "−0.3 to 0 eV": 0.38, "0 to 0.3 eV": 0.5, "0 to 1.5 eV": 0.49}, "shares_at_the_fermi_level_percent": {"Ba 5d": 55, "C 2p": 15, "Ir 5d": 14, "Ag 4d": 1, "the rest": 16}, "states_at_the_fermi_level_per_eV_per_atom_of_its_element": {"Ba 5d": 0.67, "Ir 5d": 0.34, "Ag 4d": 0.016, "C 2p": 0.36}}, "ground_state": {"method": "r²SCAN", "program": "our DFT code", "energy_above_hull_meV_per_atom": 34, "magnetic_order": "none"}, "notes_on_the_results": {"notes": ["Within 1.5 eV of the Fermi level the density of states, per eV and atom and averaged over about 0.1 eV, is highest (0.98) at the lower end of that range. Within 1.5 eV of the Fermi level it is lowest (0.25) at −0.50 eV."]}, "run_times": {"this_property": ["Our DFT code, r²SCAN single point with density of states, 2 runs (5 atoms, 324 k-points, 2,057-point k-mesh for the density of states): 47 s each on 4 vCPUs (Intel Xeon).", "Of these, the runs added for the analysis of the shells (methods run: r²SCAN) used 3.1 vCPU-minutes.", "Of these, the runs added for the analysis of the Fermi level (methods run: r²SCAN) used 3.1 vCPU-minutes.", "A calculation may also rest on runs that weren't added for it."]}}